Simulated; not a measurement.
{"formula": "NaNb3O8", "space_group": "Pmmn", "property": "lattice thermal conductivity", "of": {"temperature_K": 600}, "method": {"name": "the phonons' Boltzmann equation by relaxation times, with three-phonon and isotope scattering, and wave-like tunnelling between branches, on forces from r²SCAN", "program": "The DFT code and phono3py 4.13, with our own scripts for the force constants", "known_error": "In our tests near 300 K, some in PBEsol, crystals that were too anharmonic for this method or had imaginary modes came out at 0.3 to 4 times the measured value."}, "notes": ["The crystal is taken as perfectly ordered, and any mixing of its elements on one kind of site, as in a solid solution, would usually lower the conductivity, and greatly if their masses differ widely.", "An element's sites are numbered in the order in which the structure lists them.", "Wavevectors q are in the reciprocal axes of the conventional cell.", "The remaining notes are on the crystal's structure and ground state.", "A real form can lie above another if it is made at high pressure or temperature. DFT can also misrank two forms, as r²SCAN puts rutile above anatase, and hcp Co above bcc.", "In a wide-gap oxide of Ti, V, Nb, Ta, Mo or W, the gap in r²SCAN is typically 0 to 15% below the measured edge of absorption, by our tests."], "caution": "Some of these results are doubtful; see the notes after them.", "structure": {"origin_choice": 2, "cell": {"a": 3.78, "b": 8.802, "c": 10.251}, "sites": [["Na", "2a", 0.25, 0.25, 0.0693], ["Nb", "2b", 0.25, 0.75, 0.4813], ["Nb", "4e", 0.25, 0.0564, 0.7501], ["O", "2a", 0.25, 0.25, 0.577], ["O", "2a", 0.25, 0.25, 0.8441], ["O", "4e", 0.25, 0.578, 0.8758], ["O", "4e", 0.25, 0.5895, 0.3038], ["O", "4e", 0.25, 0.5924, 0.5943]], "relaxed_in": "r²SCAN", "starting_structure": "a calculated one from the Materials Project"}, "values": {"conductivity_W_per_m_K": null}, "ground_state": {"method": "r²SCAN", "program": "dft", "energy_above_hull_meV_per_atom": 23, "magnetic_order": "none"}, "notes_on_the_results": {"notes": ["The conductivity isn't settled, since the fitted force constants give imaginary phonons, among them one of 7i cm⁻¹ at q = (0, 0, 1/3) (in the Brillouin zone of Pmmn), moving the atoms mostly along b, with 64% of its kinetic energy on Nb (43% on Nb2 and 21% on Nb1) and 30% on O, which may be the fit's error or a real instability.", "With the imaginary modes simply left out, phono3py gives 2.1 W/(m K) at 600 K, as a mean over directions, with principal values from 0.85 to 3.6. That is by relaxation times and tunnelling, and without four-phonon scattering. It may be far off, and counts as no value. In our test in DFT, five real crystals with modes of up to 110i cm⁻¹ came out at 0.3 to 1.9 times their measured conductivities.", "In its harmonic spectrum, by frozen waves, a mode at Γ or on the zone's boundary is too soft, beside the calculation's noise, to be sure of its frequency or that it's real.", "The remaining notes are on the crystal's structure and ground state.", "The crystal lies 23 meV per atom above another structure of this formula, one built by analogy with a form of LiNb₃O₈, in space group P2_1/c."]}, "run_times": {"this_property": ["Drawing of randomly displaced supercells: 3 s on 4 vCPUs (Intel Xeon).", "r²SCAN single point, 62 runs: from 22 s (96 atoms, 4 k-points) to 1.9 min (120 atoms, 2×2×2 k-mesh) on 4 vCPUs, summing to 48 min.", "r²SCAN DFPT permittivity and Born charges with their ground state (24 atoms, 36 k-points, further k-points of its own for the field's response): 55 s on 4 vCPUs (Intel Xeon 6975P-C).", "phono3py, harmonic phonons, after a fit of force constants to given forces (24 atoms, 275 q-points): 70 s on 16 vCPUs (Intel Xeon).", "phono3py, phonon Boltzmann transport by relaxation times with three-phonon scattering, after a fit of force constants to given forces (24 atoms, 275 q-points): 2.6 min on 16 vCPUs (Intel Xeon).", "Together these used 4.2 vCPU-hours."]}}